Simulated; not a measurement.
{"material": "TiCu on 3C-SiC(110)", "family": "contacts to silicon carbide", "design": {"semiconductor": "3C-SiC", "face": "(110)", "contact": "TiCu"}, "name": "TiCu on 3C-SiC(110)", "semiconductor": "3C-SiC", "semiconductor_face": "(110)", "contact": "TiCu", "contact_structure": "relaxed from COD 1524654", "contact_space_group": "P4/nmm", "spin": "none, so any magnetic order is left out", "terminating_element": null, "segregated_element": null, "method": "Periodic cells of alternating semiconductor and contact, each with two interfaces and its own orientation of the contact, which takes the strain. The learned potential PET-MAD chose each cell's endings and arrangement. Our DFT code then relaxed all but the semiconductor's middle in r²SCAN (PAW, 480 eV). A barrier joins r²SCAN's Fermi level to the bulk's HSE06 band edges through the electrostatic potential in that middle, with spin–orbit coupling in the valence edge. It and the interface energy are means of the cell's two interfaces. The interface energy is against the bulk semiconductor and the strained contact, whose strain energy is the learned potential's, at the chemical potentials given, which are in the middle of any range that is left free, and against the pure element for any added atoms. That with no reservoir has each cell at the potentials that favour it least, of those that the two crystals allow. A relaxation has settled once its forces are under 0.12 eV/Å and the next step promises under 0.03 eV, or once they are under 0.35 eV/Å and two steps have gained under 0.03 eV.", "check_against_measurements": {"summary": "This method failed its comparison with measurements on such contacts. Against 8 published barriers of cleanly laid or reacted contacts on bare 6H-SiC, it was 0.39 eV off (root mean square), and 0.18 eV too high on average. Seven more, on oxygen-covered 3C-SiC, were 0.71 eV too low. Over all 15, the difference between two contacts was 0.51 eV off, which is worse than the 0.41 eV of predicting none, and had the right sign in only 12 of 23 pairs that differ by 0.2 eV or more. Most compounds, and interface energies, are unchecked. The calculated gaps are 0.11 to 0.14 eV under the measured ones in Hara's thesis (Kyoto University). So these values are this method's, and aren't known to be a real contact's.", "properties": {}}, "notes": ["with one cell, the barrier is that of the arrangement found, and another search could give a different one", "every interface is clean and at 0 K; the search lets the outer 3 to 4 Å of each crystal mix, which for a reactive metal can take up most or all of the contact, as that may be only 11 Å thick", "the search is short and can miss the lowest arrangement, and the barriers have no image lowering or band bending", "the k-mesh is shifted to leave out the zone's centre, so states at a band's very edge aren't sampled; a negative barrier means that the Fermi level lies in the band, and its size is rough", "VASP supplied the band edges' small steps from the k-mesh to the true extrema, and the spin–orbit shift"], "electron_barrier_eV": 0.36, "hole_barrier_eV": 1.86, "hse06_band_gap_eV": 2.22, "interface_energy_J_per_m2": 0.79, "interface_energy_with_no_reservoir_J_per_m2": 1.0, "values_are": "means over the cells", "cells_without_a_result": 0, "barrier_standard_error_eV": 0.27, "barrier_standard_error_is": "from the 0.27 eV by which such a contact's cells usually scatter", "chemical_potentials_against_the_elements_eV": {"Si": -0.36, "C": -0.36, "Ti": -0.15, "Cu": -0.15}, "cells": [{"contact_face": "(001)", "contact_strains_percent": [-0.7, -6.4], "area_angstrom2": 53.6, "formula": "C56Cu36Si52Ti36", "electron_barrier_eV": 0.36, "hole_barrier_eV": 1.86, "interface_energy_J_per_m2": 0.79, "rough_electron_barriers_at_the_semiconductors_upper_and_lower_faces_from_the_field_in_its_middle_eV": [0.31, 0.41], "k_mesh": [4, 4, 1], "largest_force_eV_per_angstrom": 0.049, "relaxation_settled": true, "thickest_mixed_layer_angstrom": 0.0, "contact_atoms": 72, "contact_atoms_over_3.6_angstrom_from_the_semiconductors": 52, "structure_from_the_learned_potential": {"lattice_angstrom": [[6.157, 0.0, 0.0], [0.0, 8.707, 0.0], [-1.544, -3.78, 39.214]], "species": ["Cu", "Cu", "Cu", "Cu", "Cu", "Cu", "Cu", "Cu", "Cu", "Cu", "Cu", "Cu", "Ti", "Ti", "Ti", "Ti", "Ti", "Ti", "C", "C", "C", "C", "C", "C", "Si", "Si", "Si", "Si", "C", "C", "Si", "Si", "C", "C", "C", "C", "Si", "Si", "Si", "C", "Si", "C", "Si", "C", "Si", "C", "Si", "C", "Si", "C", "Si", "C", "Si", "C", "Si", "C", "Si", "C", "Si", "C", "Si", "C", "Si", "C", "Si", "C", "Si", "C", "Si", "C", "Si", "C", "Si", "C", "Si", "C", "Si", "C", "Si", "C", "Si", "C", "Si", "C", "Si", "C", "Si", "C", "Si", "C", "Si", "C", "Si", "C", "Si", "C", "Si", "C", "Si", "C", "Si", "C", "Si", "Si", "Si", "Si", "C", "C", "C", "C", "C", "C", "Si", "Si", "Si", "C", "C", "Si", "Si", "Si", "Si", "Si", "C", "C", "C", "C", "Ti", "Ti", "Ti", "Ti", "Ti", "Ti", "Cu", "Cu", "Cu", "Cu", "Cu", "Cu", "Cu", "Cu", "Cu", "Cu", "Cu", "Cu", "Ti", "Ti", "Ti", "Ti", "Ti", "Ti", "Ti", "Ti", "Ti", "Ti", "Ti", "Ti", "Cu", "Cu", "Cu", "Cu", "Cu", "Cu", "Cu", "Cu", "Cu", "Cu", "Cu", "Cu", "Ti", "Ti", "Ti", "Ti", "Ti", "Ti", "Ti", "Ti", "Ti", "Ti", "Ti", "Ti"], "cartesian_positions_angstrom": [[0.001, 7.885, -13.467], [3.079, 7.881, -13.466], [0.0, 5.019, -13.435], [3.079, 2.101, -13.425], [3.078, 5.022, -13.433], [6.158, 2.1, -13.425], [1.542, 0.584, -12.176], [4.618, 0.584, -12.176], [1.539, 3.596, -12.161], [4.622, 6.483, -12.15], [1.537, 6.483, -12.15], [4.618, 3.596, -12.161], [0.003, 2.109, -10.649], [3.081, 2.109, -10.648], [3.08, 4.89, -10.432], [0.001, 4.89, -10.43], [3.08, 7.945, -10.24], [0.001, 7.946, -10.24], [1.54, 6.214, -10.175], [4.619, 6.214, -10.175], [1.541, 0.853, -10.088], [4.62, 0.853, -10.088], [3.079, 3.226, -8.683], [0.0, 3.226, -8.683], [4.618, 2.102, -8.5], [1.539, 2.102, -8.5], [1.541, 6.647, -8.347], [4.619, 6.647, -8.347], [0.001, 7.637, -8.242], [3.08, 7.637, -8.242], [3.08, 4.299, -7.042], [6.158, 4.299, -7.042], [1.541, 5.375, -6.972], [4.619, 5.375, -6.972], [1.539, 1.119, -6.903], [4.618, 1.119, -6.903], [0.0, 0.045, -6.849], [3.079, 0.045, -6.849], [4.618, 6.505, -5.39], [3.078, 3.279, -5.424], [4.618, 2.206, -5.378], [3.079, 7.607, -5.359], [1.539, 6.505, -5.39], [6.157, 3.279, -5.424], [1.539, 2.206, -5.378], [6.157, 7.607, -5.359], [0.0, 0.0, -3.848], [4.618, 5.442, -3.848], [0.0, 4.354, -3.848], [4.618, 1.088, -3.848], [3.079, 0.0, -3.848], [1.539, 5.442, -3.848], [3.079, 4.354, -3.848], [1.539, 1.088, -3.848], [1.539, 2.177, -2.309], [0.0, 7.619, -2.309], [1.539, 6.531, -2.309], [0.0, 3.265, -2.309], [4.618, 2.177, -2.309], [3.079, 7.619, -2.309], [4.618, 6.531, -2.309], [3.079, 3.265, -2.309], [3.079, 4.354, -0.77], [1.539, 1.088, -0.77], [3.079, 0.0, -0.77], [1.539, 5.442, -0.77], [6.157, 4.354, -0.77], [4.618, 1.088, -0.77], [6.157, 0.0, -0.77], [4.618, 5.442, -0.77], [4.618, 6.531, 0.77], [3.079, 3.265, 0.77], [4.618, 2.177, 0.77], [3.079, 7.619, 0.77], [1.539, 6.531, 0.77], [0.0, 3.265, 0.77], [1.539, 2.177, 0.77], [0.0, 7.619, 0.77], [0.0, 0.0, 2.309], [4.618, 5.442, 2.309], [0.0, 4.354, 2.309], [4.618, 1.088, 2.309], [3.079, 0.0, 2.309], [1.539, 5.442, 2.309], [3.079, 4.354, 2.309], [1.539, 1.088, 2.309], [1.539, 2.177, 3.848], [0.0, 7.619, 3.848], [1.539, 6.531, 3.848], [0.0, 3.265, 3.848], [4.618, 2.177, 3.848], [3.079, 7.619, 3.848], [4.618, 6.531, 3.848], [3.079, 3.265, 3.848], [3.079, 4.344, 5.391], [1.539, 1.089, 5.397], [3.079, 0.006, 5.388], [1.539, 5.436, 5.38], [0.0, 4.343, 5.394], [4.618, 1.089, 5.397], [0.0, 0.006, 5.386], [4.618, 5.436, 5.379], [1.539, 6.541, 6.892], [4.618, 6.541, 6.891], [1.54, 2.161, 6.943], [4.618, 2.16, 6.943], [-0.0, 7.628, 6.936], [3.079, 3.243, 6.949], [3.079, 7.63, 6.942], [0.0, 3.244, 6.956], [4.616, 5.434, 8.382], [1.54, 5.434, 8.382], [3.078, 4.366, 8.465], [-0.0, 4.368, 8.479], [0.0, 8.675, 8.506], [4.619, 1.055, 8.526], [1.538, 1.056, 8.526], [3.078, 8.678, 8.515], [4.616, 6.421, 9.941], [1.541, 6.422, 9.942], [4.627, 2.31, 9.961], [1.53, 2.31, 9.96], [3.078, 3.388, 10.047], [0.0, 3.402, 10.074], [-0.0, 7.575, 10.086], [3.078, 7.578, 10.102], [1.528, 8.68, 11.344], [4.635, 8.68, 11.344], [0.0, 5.501, 11.782], [3.078, 5.686, 11.865], [3.078, 2.583, 11.988], [-0.0, 2.448, 12.032], [1.429, 7.047, 13.354], [4.727, 7.046, 13.357], [1.525, 4.13, 13.396], [4.63, 4.132, 13.396], [4.507, 1.192, 13.599], [1.65, 1.195, 13.6], [3.076, 5.62, 14.684], [3.076, 8.293, 14.705], [0.0, 8.493, 14.736], [0.001, 5.569, 14.738], [6.154, 2.664, 14.785], [3.079, 2.776, 14.821], [1.533, 4.145, 16.308], [1.559, 1.199, 16.321], [1.53, 7.02, 16.319], [4.623, 4.146, 16.308], [4.596, 1.199, 16.32], [4.625, 7.02, 16.319], [3.077, 2.679, 18.094], [3.076, 8.468, 18.132], [3.077, 5.576, 18.123], [6.155, 2.67, 18.091], [6.155, 8.478, 18.123], [6.155, 5.574, 18.12], [1.535, 4.118, 19.628], [1.541, 1.236, 19.628], [1.531, 7.023, 19.64], [4.619, 4.119, 19.628], [4.613, 1.235, 19.628], [4.623, 7.023, 19.641], [3.076, 2.682, 20.945], [3.076, 8.478, 20.94], [3.076, 5.571, 20.941], [6.154, 2.678, 20.945], [6.155, 8.486, 20.941], [6.155, 5.568, 20.948], [1.537, 4.124, 22.471], [1.538, 1.22, 22.457], [1.536, 7.023, 22.466], [4.615, 4.124, 22.472], [4.614, 1.22, 22.457], [4.616, 7.023, 22.466], [3.075, 2.666, 24.251], [3.074, 8.479, 24.244], [3.074, 5.578, 24.266], [6.153, 2.665, 24.251], [6.153, 8.479, 24.244], [6.154, 5.578, 24.265]]}, "structure_relaxed_in_r2scan": {"lattice_angstrom": [[6.157, 0.0, 0.0], [0.0, 8.707, 0.0], [-1.541, -3.813, 39.155]], "species": ["Cu", "Cu", "Cu", "Cu", "Cu", "Cu", "Cu", "Cu", "Cu", "Cu", "Cu", "Cu", "Ti", "Ti", "Ti", "Ti", "Ti", "Ti", "C", "C", "C", "C", "C", "C", "Si", "Si", "Si", "Si", "C", "C", "Si", "Si", "C", "C", "C", "C", "Si", "Si", "Si", "C", "Si", "C", "Si", "C", "Si", "C", "Si", "C", "Si", "C", "Si", "C", "Si", "C", "Si", "C", "Si", "C", "Si", "C", "Si", "C", "Si", "C", "Si", "C", "Si", "C", "Si", "C", "Si", "C", "Si", "C", "Si", "C", "Si", "C", "Si", "C", "Si", "C", "Si", "C", "Si", "C", "Si", "C", "Si", "C", "Si", "C", "Si", "C", "Si", "C", "Si", "C", "Si", "C", "Si", "C", "Si", "Si", "Si", "Si", "C", "C", "C", "C", "C", "C", "Si", "Si", "Si", "C", "C", "Si", "Si", "Si", "Si", "Si", "C", "C", "C", "C", "Ti", "Ti", "Ti", "Ti", "Ti", "Ti", "Cu", "Cu", "Cu", "Cu", "Cu", "Cu", "Cu", "Cu", "Cu", "Cu", "Cu", "Cu", "Ti", "Ti", "Ti", "Ti", "Ti", "Ti", "Ti", "Ti", "Ti", "Ti", "Ti", "Ti", "Cu", "Cu", "Cu", "Cu", "Cu", "Cu", "Cu", "Cu", "Cu", "Cu", "Cu", "Cu", "Ti", "Ti", "Ti", "Ti", "Ti", "Ti", "Ti", "Ti", "Ti", "Ti", "Ti", "Ti"], "cartesian_positions_angstrom": [[-0.001, 7.925, -13.434], [3.078, 7.925, -13.434], [-0.001, 5.045, -13.393], [3.077, 2.099, -13.415], [3.078, 5.045, -13.393], [6.158, 2.099, -13.415], [1.539, 0.624, -12.146], [4.617, 0.626, -12.147], [1.539, 3.583, -12.163], [4.617, 6.52, -12.143], [1.539, 6.519, -12.143], [4.617, 3.582, -12.163], [-0.0, 2.143, -10.632], [3.078, 2.143, -10.632], [3.078, 4.928, -10.458], [-0.001, 4.928, -10.458], [3.078, 7.972, -10.237], [-0.001, 7.973, -10.237], [1.539, 6.25, -10.183], [4.617, 6.25, -10.183], [1.539, 0.869, -10.08], [4.617, 0.868, -10.08], [3.078, 3.215, -8.661], [-0.001, 3.215, -8.661], [4.617, 2.105, -8.497], [1.539, 2.105, -8.497], [1.539, 6.664, -8.35], [4.617, 6.664, -8.35], [-0.0, 7.632, -8.231], [3.078, 7.632, -8.231], [3.078, 4.298, -7.031], [6.156, 4.298, -7.031], [1.538, 5.374, -6.981], [4.617, 5.374, -6.981], [1.539, 1.122, -6.902], [4.617, 1.122, -6.902], [-0.0, 0.047, -6.852], [3.078, 0.047, -6.852], [4.618, 6.507, -5.399], [3.078, 3.279, -5.414], [4.618, 2.204, -5.38], [3.078, 7.609, -5.359], [1.539, 6.507, -5.399], [6.157, 3.279, -5.414], [1.539, 2.204, -5.38], [6.157, 7.609, -5.359], [0.0, 0.0, -3.848], [4.618, 5.442, -3.848], [0.0, 4.354, -3.848], [4.618, 1.088, -3.848], [3.079, 0.0, -3.848], [1.539, 5.442, -3.848], [3.079, 4.354, -3.848], [1.539, 1.088, -3.848], [1.539, 2.177, -2.309], [0.0, 7.619, -2.309], [1.539, 6.531, -2.309], [0.0, 3.265, -2.309], [4.618, 2.177, -2.309], [3.079, 7.619, -2.309], [4.618, 6.531, -2.309], [3.079, 3.265, -2.309], [3.079, 4.354, -0.77], [1.539, 1.088, -0.77], [3.079, 0.0, -0.77], [1.539, 5.442, -0.77], [6.157, 4.354, -0.77], [4.618, 1.088, -0.77], [6.157, 0.0, -0.77], [4.618, 5.442, -0.77], [4.618, 6.531, 0.77], [3.079, 3.265, 0.77], [4.618, 2.177, 0.77], [3.079, 7.619, 0.77], [1.539, 6.531, 0.77], [0.0, 3.265, 0.77], [1.539, 2.177, 0.77], [0.0, 7.619, 0.77], [0.0, 0.0, 2.309], [4.618, 5.442, 2.309], [0.0, 4.354, 2.309], [4.618, 1.088, 2.309], [3.079, 0.0, 2.309], [1.539, 5.442, 2.309], [3.079, 4.354, 2.309], [1.539, 1.088, 2.309], [1.539, 2.177, 3.848], [0.0, 7.619, 3.848], [1.539, 6.531, 3.848], [0.0, 3.265, 3.848], [4.618, 2.177, 3.848], [3.079, 7.619, 3.848], [4.618, 6.531, 3.848], [3.079, 3.265, 3.848], [3.079, 4.349, 5.393], [1.539, 1.094, 5.395], [3.078, 0.01, 5.391], [1.54, 5.444, 5.379], [-0.0, 4.349, 5.395], [4.618, 1.094, 5.395], [-0.0, 0.01, 5.389], [4.618, 5.444, 5.38], [1.539, 6.553, 6.896], [4.618, 6.553, 6.896], [1.54, 2.168, 6.945], [4.617, 2.168, 6.945], [-0.0, 7.643, 6.935], [3.078, 3.255, 6.952], [3.078, 7.644, 6.941], [-0.0, 3.254, 6.955], [4.617, 5.455, 8.381], [1.54, 5.455, 8.381], [3.078, 4.383, 8.474], [0.0, 4.383, 8.48], [-0.0, 8.687, 8.518], [4.618, 1.08, 8.53], [1.539, 1.079, 8.53], [3.078, 8.689, 8.527], [4.616, 6.422, 9.962], [1.541, 6.422, 9.962], [4.625, 2.344, 9.975], [1.532, 2.344, 9.975], [3.078, 3.44, 10.078], [-0.0, 3.45, 10.093], [0.0, 7.575, 10.087], [3.079, 7.576, 10.108], [1.528, 8.723, 11.337], [4.632, 8.724, 11.336], [-0.0, 5.404, 11.771], [3.078, 5.534, 11.834], [3.078, 2.528, 12.015], [-0.0, 2.439, 12.047], [1.438, 7.016, 13.319], [4.716, 7.017, 13.319], [1.528, 4.105, 13.444], [4.627, 4.106, 13.444], [4.526, 1.119, 13.604], [1.628, 1.12, 13.604], [3.077, 5.612, 14.68], [3.077, 8.256, 14.666], [-0.001, 8.434, 14.714], [-0.002, 5.564, 14.729], [6.155, 2.62, 14.786], [3.077, 2.705, 14.803], [1.537, 4.12, 16.313], [1.554, 1.153, 16.323], [1.537, 7.008, 16.318], [4.616, 4.12, 16.313], [4.6, 1.153, 16.323], [4.617, 7.008, 16.318], [3.077, 2.648, 18.099], [3.077, 8.44, 18.164], [3.077, 5.557, 18.125], [6.155, 2.641, 18.095], [6.155, 8.446, 18.152], [6.155, 5.555, 18.119], [1.535, 4.1, 19.611], [1.539, 1.21, 19.631], [1.532, 6.997, 19.645], [4.618, 4.1, 19.611], [4.615, 1.21, 19.631], [4.622, 6.997, 19.645], [3.076, 2.665, 20.928], [3.076, 8.46, 20.944], [3.076, 5.549, 20.936], [6.155, 2.663, 20.928], [6.155, 8.464, 20.944], [6.155, 5.547, 20.941], [1.538, 4.109, 22.439], [1.537, 1.211, 22.441], [1.538, 7.012, 22.451], [4.615, 4.109, 22.439], [4.616, 1.211, 22.441], [4.615, 7.012, 22.452], [3.076, 2.657, 24.24], [3.076, 8.466, 24.231], [3.076, 5.56, 24.245], [6.155, 2.658, 24.242], [6.155, 8.47, 24.23], [6.155, 5.56, 24.242]]}}], "notes_on_the_results": {"notes": ["the search could add or remove atoms at the chemical potentials given, as if from a reservoir, and the interface energy includes what that gained; had the two crystals been their only source, with pure elements left over, the same cells would give 1.00 J/m², or less if those elements reacted in turn"]}, "run_times": ["structure search with the learned potential PET-MAD, 2 runs (154 to 180 atoms): 745 to 776 s each on 16 vCPUs (AMD EPYC).", "r²SCAN relaxation in our DFT code (180 atoms): 286 s on 16 vCPUs (AMD EPYC).", "r²SCAN single point in our DFT code (180 atoms): 1,169 s on 16 vCPUs (AMD EPYC)."]}